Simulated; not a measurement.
{"formula": "Rb2AuVSe4", "space_group": "Fddd", "property": "relaxed structure and formation energy", "method": {"name": "r²SCAN+rVV10", "program": "dft"}, "notes": ["A learned potential took the relaxation's first steps, and DFT finished it. No distortion of lower symmetry was looked for, except any that an order of spins or orbitals brings, so the crystal may be unstable against one.", "The values with spin–orbit coupling rest on a further run, with no atom moved. All the others leave it out.", "The hull is built from a list of measured and predicted phases of these elements, in the same method. Most of those were relaxed by a learned potential and then loosely by DFT, which in a few left the potential's cell as it was.", "In our tests the cohesive energies of 22 transition metals missed by 0.4 eV per atom on average, and a compound carries its elements' errors in proportion.", "The formation energy is relative to bcc Rb, fcc Au, bcc V and trigonal Se.", "Our list of phases has no other structure of this formula, so none was compared.", "The gap in r²SCAN+rVV10 is typically 20 to 30% too narrow, by our tests."], "values": {"formation_energy_eV_per_atom": -0.97, "energy_above_hull_meV_per_atom": 5, "cohesive_energy_eV_per_atom": 3.62, "band_gap_eV": 1.11, "gap_is_direct": false, "least_direct_gap_eV": 1.25, "density_g_per_cm3": 5.14, "volume_Å3_per_atom": 29.68, "magnetic_order": "none", "formation_energy_with_spin_orbit_eV_per_atom": -0.97, "band_gap_with_spin_orbit_eV": 1.11, "least_direct_gap_with_spin_orbit_eV": 1.25, "dimensions_of_bonding": 3, "is_polar": false, "nearest_neighbours_Å": {"V–Se": 2.31, "Au–Se": 2.57, "Rb–Se": 3.4}, "neighbours": {"Rb": "8 Se at 3.40 to 3.75 Å", "Au": "4 Se at 2.57 Å and 2 V at 2.92 Å [AuSe₄ tetrahedron, angles 99 to 115°]", "V": "4 Se at 2.31 Å and 2 Au at 2.92 Å [VSe₄ tetrahedron, angles 107 to 115°]", "Se": "1 V at 2.31 Å, 1 Au at 2.57 Å (V–Se–Au 73°) and 4 Rb at 3.40 to 3.75 Å"}, "lowest_mixture_of_other_formulas": [{"formula": "Rb3VSe4", "space_group": "Pnma", "share_of_atoms": 0.444, "formation_energy_eV_per_atom": -1.274, "structure_is_from": "Alexandria"}, {"formula": "RbAuSe2", "space_group": "P4/mbm", "share_of_atoms": 0.333, "formation_energy_eV_per_atom": -0.691, "structure_is_by_analogy": true}, {"formula": "V5Se8", "space_group": "C2/m", "share_of_atoms": 0.181, "formation_energy_eV_per_atom": -0.987, "structure_is_from": "the Materials Project"}, {"formula": "Au", "share_of_atoms": 0.042}], "energy_above_that_mixture_meV_per_atom": 5}, "structure": {"origin_choice": 2, "cell": {"a": 5.84, "b": 13.711, "c": 23.723}, "sites": [["Rb", "16g", 0.125, 0.125, 0.4422], ["Au", "8a", 0.125, 0.125, 0.125], ["V", "8b", 0.125, 0.125, 0.625], ["Se", "32h", 0.088, 0.2745, 0.9332]], "relaxed_in": "r²SCAN+rVV10", "before_relaxation": {"source": "a guess, made by putting other elements into another crystal's structure, and relaxing or resizing it with learned potentials", "space_group": "Fddd", "origin_choice": 2, "cell": {"a": 5.907, "b": 14.135, "c": 24.532}, "sites": [["Rb", "16g", 0.125, 0.125, 0.4433], ["Au", "8a", 0.125, 0.125, 0.125], ["V", "8b", 0.125, 0.125, 0.625], ["Se", "32h", 0.0874, 0.2774, 0.9311]]}}, "notes_on_the_results": {"notes": ["Through its 4 Se, Au shares edges with 2 V. Through its 4 Se, V shares edges with 2 Au. That count leaves out Rb.", "The relaxed crystal is itself among the listed phases, one built by analogy with a form of Rb₂AgVSe₄.", "No moments survive from a start with parallel spins.", "The band gap is indirect, from a point near k = (0.5, 0, 0.05) to Γ. The least direct gap lies at a point near k = (0.48, 0, 0). Here k is in the reciprocal axes of the conventional cell."], "on_the_method": {"known_error": "On compounds with a large volume per atom in our tests, it missed measured formation enthalpies by 0.06 eV per atom and volumes by 1.7% on average. Its competing phases and elements may have used any of our builds. Put on one zero, their energies agreed within 0.13 meV per atom in nine of ten, but about one magnetic run in fifty ended in another state."}}, "run_times": {"relaxation_and_ground_state": ["The learned potential PET-OMat, first guess at the structure, which DFT may not use (16 atoms): 9 s on 4 vCPUs (Intel Xeon).", "r²SCAN+rVV10 single point, 2 runs (16 atoms, 20 k-points): 17 s and 34 s (spin-polarised) on 4 vCPUs (Intel Xeon).", "r²SCAN+rVV10 single point (16 atoms, 80 k-points): 8 s on 16 vCPUs (Intel Xeon).", "r²SCAN+rVV10 relaxation (16 atoms, 20 k-points, 6 steps): 12 s on 16 vCPUs (Intel Xeon).", "r²SCAN+rVV10 single point with band energies, 3 runs (16 atoms, 20 k-points): from 19 s (bands at 45 k-points) to 35 s (bands at 35 k-points) on 16 vCPUs (Intel Xeon), summing to 87 s.", "r²SCAN+rVV10+SOC single point with band energies (16 atoms, 20 k-points, bands at 13 k-points): 28 s on 16 vCPUs (Intel Xeon).", "Together these used 40 vCPU-minutes."]}}